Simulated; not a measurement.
{"formula": "La5Pt2Sn", "space_group": "I4/mcm", "property": "Mössbauer parameters", "of": {"nucleus": "119Sn"}, "method": {"name": "r²SCAN", "program": "dft", "known_error": "In our tests its isomer shifts missed 27 measured ones by 0.12 mm/s on average, and its splittings were typically a quarter off, and too large for tin(II)."}, "notes": ["The parameters are for atoms at rest. Velocities are for the γ ray of 23.87 keV. The splitting has the sign of eQVzz, for the excited level's tabulated quadrupole moment Q of −132 mb (Stone, IAEA, INDC(NDS)-0833, 2021).", "The hyperfine field rests on the calculated magnetic order, leaves out its orbital and dipolar parts, and isn't given as a value. At Sb in Pd₂MnSb it was 15% too large (Phys. Rev. C 13, OSTI 7362589).", "The isomer shift is against CaSnO₃ or SnO₂, from the density at the nucleus by a straight line that is fitted to the measured shifts of 27 sites. How well it ranks similar crystals hasn't been tested.", "Spin–orbit coupling is left out, which can move the gradients at and beside Pt and Sn. In our tests it moved some heavy elements' by next to nothing, and Bi's in Bi₂Se₃ by over half.", "The gradients are those of the magnetic state, whose order, uneven filling of the orbitals or slight distortion can give a site a gradient or an asymmetry that the structure's symmetry forbids."], "caution": "The crystal's structure or ground state is in some doubt; see the notes after the results.", "structure": {"cell": {"a": 8.261, "c": 14.054}, "sites": [["La", "4c", 0, 0, 0], ["La", "16l", 0.1587, 0.6587, 0.1371], ["Pt", "8h", 0.362, 0.862, 0], ["Sn", "4a", 0, 0, 0.25]], "relaxed_in": "r²SCAN", "starting_structure": "a calculated one from the Alexandria database"}, "values": {"sites": {"Sn": {"isomer_shift_mm_per_s": 1.81, "quadrupole_splitting_mm_per_s": 0.29, "Vzz_1e21_V_per_m2": -3.45, "asymmetry": 0, "Vzz_axis": "along c (towards a neighbouring La)", "contact_hyperfine_field_T": null}}}, "ground_state": {"method": "r²SCAN", "program": "dft", "energy_above_hull_meV_per_atom": 10, "magnetic_order": "ferromagnetic"}, "notes_on_the_results": {"notes": ["At Sn the calculation gives a contact hyperfine field of −1.5 T, counted as positive along the crystal's net spin moment.", "By Löwdin's projections, Sn's valence shell holds 1.39 s and 3.22 p electrons, of which the p orbital along the axis of Vzz holds 1.09 electrons, and the two across it 1.07 each on average. These counts move charge from anions to cations, so they compare only between sites with like neighbours, and to about 0.03 electron. In our tests an imbalance of under 0.2 electron followed the gradient poorly. In a few test crystals an s electron was worth about +3.6 mm/s of shift, and a p electron −0.4.", "The remaining notes are on the crystal's structure and ground state.", "DFT often gives a metal weak moments that the real one lacks, so this one's may not be real."]}, "run_times": {"this_property": ["r²SCAN single point with electric field gradients, 2 runs (16 atoms, spin-polarised): 50 s (200 k-points) and 1.7 min (432 k-points) on 16 vCPUs (AMD EPYC).", "r²SCAN single point (16 atoms, 200 k-points, spin-polarised): 63 s on 16 vCPUs (AMD EPYC).", "Together these used 57 vCPU-minutes."]}}